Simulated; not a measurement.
{"fragment": "CH3C(O)CHO", "formula": "C3H4O2", "face": "Cu(111)", "about": "Part of a network of reactions for the thermal atomic layer deposition of Cu on itself. The slab was cut from the crystal at rev-vdW-DF2's lattice (a = 3.608 Å), and is 6.2 Å thick, with its lowest 50% of atoms held. In rev-vdW-DF2's tests of this slab with Cl, CO and an adatom, a finer k-mesh than the energies' moved an energy of adsorption by up to 0.02 eV (1.4%), a wider cell (where the site was the same) by 0.03 eV (2.2%), and more held layers by 0.04 eV (3.0%), where the percentages are of those energies' mean size.", "method": "Plane-wave PAW DFT. rev-vdW-DF2 made the structures and vibrations, from starts that learned potentials proposed, and r²SCAN+rVV10, optB88-vdW and RPBE are single points on those structures. optB88-vdW is close kin to rev-vdW-DF2, so their agreement shows little, and RPBE has no dispersion, so it binds large fragments too weakly. A star marks what is adsorbed. Each fragment is alone in its cell on a clean face, where a film that grows is crowded and rough. Energies are electronic, with no zero-point energy unless they say so. The slab is Cu64, with its lowest 32 atoms held, in a cell of 0.90 nm² by 25 Å, with a dipole correction. Its k-mesh is 2×2 shifted for structures and 4×4 shifted for energies, which are extrapolated from a Gaussian smearing of 0.2 eV. Each energy had a search for lower electronic states. rev-vdW-DF2's also tested for a magnet, and the other methods have spin only where it found one. Free molecules and solids were relaxed in rev-vdW-DF2 too, in cells and meshes of their own, and each method has one cutoff for them and the slab. Atoms count as bonded within 1.22 times the sum of their covalent radii plus 0.1 Å, and hollows of different stacking aren't told apart. Wavenumbers are with the slab held still, so by the reduced mass the stretch of a bond to one of its atoms is too low, by up to about half where that atom is much the lighter.", "search": "The learned potential PET-MAD relaxed 112 starts, which were made by docking it at random sites. It then tried 96 changes to the lowest. Another learned potential relaxed 144 more starts. DFT relaxed 5 of the proposed structures.", "known_errors": ["Against 9 binding energies of H, O and small molecules on Ru, Rh and Ir, derived from measurements, the mean absolute error was 0.33 eV (29% of the mean size) in rev-vdW-DF2, 0.49 (43%) in r²SCAN+rVV10, 0.33 (29%) in optB88-vdW and 0.29 (25%) in RPBE. In rev-vdW-DF2, all of them were too strong. RPBE's error is mostly that of NH₃ and two alkanes, which it binds too weakly or not at all. In rev-vdW-DF2, 7 differences between them of over 0.2 eV (0.61 on average) were 25% off, and 100% had the right sign. So rev-vdW-DF2 missed our pass mark (0.2 eV and 25%, with differences under 50% off and 85% right in sign). Trends between faces are barely tested. No measured case had a halogen, a precursor or a large ligand, or was on Mo or a compound.", "A random 75 early fragments were searched again, about three times as hard and from another seed. In rev-vdW-DF2 that found a state over 0.1 eV lower (3% of a mean formation energy) in 6 of them, by at most 0.8 eV. The larger ones among them had had about 50 to 65 starts on PET-MAD, where later ones have 112."], "adsorption_energy_eV": {"reaction": "CH3C(O)CHO(g) → CH3C(O)CHO*", "rev-vdW-DF2": -1.13, "r²SCAN+rVV10": -1.67, "optB88-vdW": -1.17, "RPBE": 0.18, "range": "1.85 eV, 178% of their mean size (0.54 eV without RPBE)", "signs": "differ, but only by RPBE's"}, "formation_energy_eV": {"reaction": "3 CH4(g) + 2 H2O(g) → CH3C(O)CHO* + 6 H2(g)", "rev-vdW-DF2": 3.87, "r²SCAN+rVV10": 3.93, "optB88-vdW": 3.7, "RPBE": 5.52, "range": "1.82 eV, 43% of their mean size (0.23 eV without RPBE)", "signs": "agree"}, "desorption": {"about": "Whole, by detailed balance with an ideal gas, assuming that every collision sticks with no barrier, on 15 sites a nm². It may react sooner. The adsorbate's atoms vibrate harmonically on a rigid slab, with imaginary modes and those under 50 cm⁻¹ raised to that, which understates the entropy of what is loosely bound.", "°C": [200, 300, 400], "rev-vdW-DF2_zero_point_change_on_adsorbing_eV": 0.04, "free_energy_of_adsorption_at_10_Pa_eV": {"rev-vdW-DF2": [0.31, 0.6, 0.89], "r²SCAN+rVV10": [-0.24, 0.05, 0.34], "optB88-vdW": [0.27, 0.56, 0.85]}, "log10_rate_constant_per_s": {"rev-vdW-DF2": [7.2, 9.2, 10.5], "r²SCAN+rVV10": [1.5, 4.4, 6.5], "optB88-vdW": [6.9, 8.9, 10.3], "range": [5.7, 4.8, 4.0]}, "unbound_at_this_structure_or_too_weakly_bound_for_a_rate_in": ["RPBE"]}, "in_rev-vdW-DF2": {"bonded": "O to 1 Cu; C to 1 Cu; O to 2 Cu", "bonds_to_the_slab_Å": {"O6–Cu(s)": [1.98], "C7–Cu(s)": [2.15], "O9–Cu(s)": [2.02, 2.07]}, "own_bonds_Å": {"C1–H2": 1.1, "C1–H3": 1.1, "C1–H4": 1.1, "C1–C5": 1.5, "C5–O6": 1.29, "C5–C7": 1.43, "C7–H8": 1.1, "C7–O9": 1.35}, "bader_charge_e": -0.88, "bader_charges_e": {"C1": 0.01, "H2": 0.03, "H3": 0.02, "H4": 0.01, "C5": 0.72, "O6": -1.11, "C7": 0.46, "H8": 0.04, "O9": -1.07}, "work_function_eV": {"clean": 5.02, "with_it": 4.65}, "d_band_centre_of_the_bonded_atoms_when_clean_eV": -2.44, "largest_move_of_a_slab_atom_Å": 0.15, "wavenumbers_cm-1": "58 78 100 146 188 253 263 331 343 413 544 615 768 902 959 987 1109 1198 1325 1344 1382 1409 1429 2930 2986 3006 3027", "poses_and_their_eV_above_it_on_the_structures_mesh": [["O to 1 Cu; C to 1 Cu; O to 2 Cu", 0.0], ["O to 3 Cu; O to 2 Cu", 0.1], ["O to 2 Cu (×2)", 0.12], ["O to 3 Cu (×2)", 0.23]], "structure_Å": "C1 0.00 0.00 3.21; H2 0.42 0.21 4.21; H3 0.56 -0.85 2.80; H4 -1.06 -0.27 3.32; C5 0.19 1.22 2.35; O6 1.39 1.55 2.01; C7 -0.94 2.04 2.05; H8 -1.89 1.81 2.55; O9 -0.81 3.30 1.58; Cu(s) 1.76 1.40 0.07; Cu(s) -0.92 1.27 0.05; Cu(s) -2.16 3.65 0.05; Cu(s) 0.48 3.67 0.06"}, "run_times": ["a search for a fragment's poses with the learned potential PET-MAD (73 atoms): 458 s on 16 vCPUs (AMD EPYC).", "relaxations with a learned potential, and not DFT (73 atoms): 24 s on one shared H100.", "rev-vdW-DF2 relaxation of a slab, 6 runs (64 to 73 atoms): 33 to 353 s each on 16 vCPUs (AMD EPYC, Intel Xeon).", "rev-vdW-DF2 single point on a slab, with a search for lower electronic states, 3 runs (64 to 73 atoms): 22 to 419 s each on 16 vCPUs (AMD EPYC).", "r²SCAN+rVV10 single point on a slab, with a search for lower electronic states, 2 runs (64 to 73 atoms): 210 to 311 s each on 16 vCPUs (AMD EPYC).", "optB88-vdW single point on a slab, with a search for lower electronic states, 2 runs (64 to 73 atoms): 64 to 73 s each on 16 vCPUs (AMD EPYC, Intel Xeon).", "RPBE single point on a slab, with a search for lower electronic states, 2 runs (64 to 73 atoms): 50 to 74 s each on 16 vCPUs (AMD EPYC).", "rev-vdW-DF2 force constants of an adsorbate by finite differences in the DFT code, 2 runs (73 atoms): 414 to 941 s each on 16 vCPUs (AMD EPYC, Intel Xeon)."]}